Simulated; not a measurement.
{"step": "SiI3N(CH3)2* → N(CH3)2* + SiI3*", "face": "NbSi₂(10-12)", "about": "Part of a network of reactions for the thermal atomic layer deposition of NbSi2 on itself. The slab was cut from the crystal at rev-vdW-DF2's lattice (a = 4.810, c = 6.607 Å), and is 7.6 Å thick, with its lowest 52% of atoms held and Si outermost. In rev-vdW-DF2 it had the lowest surface energy, by only 1 to 3%, of 24 endings of 6 low-index faces that aren't polar, each in its smallest cell, at chemical potentials midway between those of the film's equilibria with its two neighbouring solids. In rev-vdW-DF2's tests of this slab with Cl, CO and an adatom, a finer k-mesh than the energies' moved an energy of adsorption by up to 0.006 eV (0.5%), a wider cell (where the site was the same) by 0.01 eV (1.0%), and more held layers by 0.03 eV (2.5%), where the percentages are of those energies' mean size.", "method": "Plane-wave PAW DFT in our DFT code. rev-vdW-DF2 made the structures and vibrations, from starts that learned potentials proposed, and r²SCAN+rVV10, optB88-vdW and RPBE are single points on those structures. optB88-vdW is close kin to rev-vdW-DF2, so their agreement shows little, and RPBE has no dispersion, so it binds large fragments too weakly. A star marks what is adsorbed. Each fragment is alone in its cell on a clean face, where a film that grows is crowded and rough. Energies are electronic, with no zero-point energy unless they say so. The slab is Nb27Si60, with its lowest 45 atoms held, in a cell of 1.53 nm² by 27.5 Å, with a dipole correction. Its k-mesh is 2×2 shifted for structures and 3×3 shifted for energies, which are extrapolated from a Gaussian smearing of 0.2 eV. Each energy had a search for lower electronic states. rev-vdW-DF2's also tested for a magnet, and the other methods have spin only where it found one. Wavenumbers are with the slab held still, so by the reduced mass the stretch of a bond to one of its atoms is too low, by up to about half where that atom is much the lighter. Reactants and products are each at their lowest found, and apart, from runs that aren't among those timed here. For a metal complex that any cycle doses, a whole silane, H2, O2, O3 and N2O, that is only among the forms in which it lands from the gas. Free molecules and solids were relaxed in rev-vdW-DF2 too, in cells and meshes of their own, and each method has one cutoff for them and the slab. Atoms count as bonded within 1.22 times the sum of their covalent radii plus 0.1 Å, and hollows of different stacking aren't told apart.", "search": "The learned potential PET-MAD began 36 scans and 80 guesses with the bonds half made, and refined the lowest. Another learned potential climbed from 32 copies of the lowest tops. DFT tried 3 of the lowest paths, and a lower one may exist. Moves between sites and conformers are taken to be faster than the step. One calculator jumped between all these structures, which is the likely cause of any warning on its trajectory's energy.", "known_errors": ["Against 15 barriers of small molecules on Ru, Rh, Ir and NiAl, derived from measurements (three are those of functionals that match molecular beams, one of them RPBE), the mean absolute error was 0.41 eV (46% of the mean size) in rev-vdW-DF2, 0.50 (55%) in r²SCAN+rVV10, 0.35 (39%) in optB88-vdW and 0.16 (18%) in RPBE. On average rev-vdW-DF2 put the 7 from the gas 0.56 eV (77%) too low, the 5 splittings on the surface 0.29 eV (31%) too low and the 3 recombinations 0.28 eV (22%) too high. In rev-vdW-DF2, 29 differences between them of over 0.2 eV (0.87 on average) were 58% off, and 86% had the right sign. So rev-vdW-DF2 missed our pass mark (0.2 eV and 25%, with differences under 50% off and 85% right in sign). RPBE met it. Trends between faces are barely tested. No measured case had a halogen, a precursor or a large ligand, or was on Mo or a silicide.", "A random 162 steps were searched again on PET-MAD alone, about three times as hard and from another seed. In rev-vdW-DF2 its top was over 0.1 eV lower (about 14% of a typical barrier) in 24, and that much higher in 11. Only 10 of the lower ones were converged saddles that lead to the products, and those were at most 0.5 eV lower.", "As a test of the program alone, VASP made r²SCAN+rVV10 single points on the same structures for 1099 steps of smaller fragments without spin. Its barriers differed from our DFT code's by a mean 0.004 eV (0.6% of their mean size), and by at most 0.03."], "outcome": "On the lowest proposed path DFT couldn't converge this step's saddle, so the barrier is only an estimate, which may be too high or too low. The top is no stationary point: DFT relaxed it with its reacting coordinates held where PET-MAD's path was highest, and with springs on any other bond within the adsorbate that was about to part. ", "reaction_energy_eV": {"rev-vdW-DF2": -1.3, "r²SCAN+rVV10": -1.29, "optB88-vdW": -1.25, "RPBE": -1.18, "range": "0.12 eV, 10% of their mean size (0.05 eV without RPBE)", "signs": "agree"}, "in_rev-vdW-DF2": {"apart": {"SiI3N(CH3)2*": "N to 1 Si; I to 1 Nb and 1 Si", "N(CH3)2*": "N to 1 Nb and 1 Si", "SiI3*": "I to 1 Nb and 1 Si; Si to 1 Nb"}, "at_the_top": {"bonds_to_the_slab_Å": {"N5–Si(s)": [1.89], "I12–Si(s)": [2.92], "I13–Si(s)": [2.68], "I13–Nb(s)": [2.96]}, "own_bonds_Å": {"C1–N5": 1.48, "N5–C6": 1.49, "N5–Si10": 2.33, "Si10–I11": 2.57, "Si10–I12": 2.86, "Si10–I13": 3.0}, "bader_charge_e": -0.99, "bader_charges_e": {"C1": 0.28, "N5": -1.36, "C6": 0.27, "Si10": 0.81, "I11": -0.43, "I12": -0.36, "I13": -0.35}, "work_function_eV": {"clean": 4.98, "with_it": 5.05}, "d_band_centre_of_the_bonded_atoms_when_clean_eV": 0.64, "largest_move_of_a_slab_atom_Å": 0.2, "wavenumbers_cm-1": "7 21 32 36 48 57 63 77 95 107 113 153 184 220 247 272 280 283 294 425 500 865 994 1059 1090 1118 1194 1376 1401 1409 1426 1430 1445 2890 2897 2969 2974 3042 3046", "structure_Å": "C1 0.00 0.00 2.32; H2 0.04 -1.00 1.86; H3 0.03 -0.12 3.42; H4 0.87 0.57 1.99; N5 -1.26 0.67 1.93; C6 -2.38 -0.19 2.40; H7 -2.39 -0.22 3.50; H8 -2.23 -1.21 2.02; H9 -3.35 0.18 2.04; Si10 -1.38 2.82 2.80; I11 -1.38 2.00 5.23; I12 1.39 3.53 2.71; I13 -4.27 2.90 2.00; Si(s) -1.43 1.18 0.12; Si(s) 1.61 4.72 0.06; Nb(s) -3.13 3.04 -0.74; Si(s) -5.54 1.81 -0.10"}}, "notes": ["SiI3N(CH3)2* is taken as it lands from the gas, with no full bond from its Si to the slab. A form with one may be much lower, and may be the one in which it lands on another face.", "Past the top further bonds part, to give N(CH3)2* + SiI2* + I*, so the path doesn't end at the equation's products, and any backward rate follows only from detailed balance.", "In RPBE the reactant lies above the free molecule at this structure, so that method's rates here mean little."], "run_times": ["a search for a fragment's poses with the learned potential PET-MAD (100 atoms): 952 s on 16 vCPUs (AMD EPYC).", "a search for a step's saddles with the learned potential PET-MAD (100 atoms): 2,907 s on 16 vCPUs (AMD EPYC).", "rev-vdW-DF2 search for a saddle and its ends in our DFT code, with the learned potential PET-MAD choosing the steps (100 atoms): 7,274 s on 16 vCPUs (AMD EPYC).", "rev-vdW-DF2 relaxation of a slab in our DFT code (87 atoms): 33 s on 16 vCPUs (AMD EPYC).", "rev-vdW-DF2 single point on a slab in our DFT code, with a search for lower electronic states, 3 runs (87 to 100 atoms): 26 to 429 s each on 16 vCPUs (AMD EPYC, Intel Xeon).", "r²SCAN+rVV10 single point on a slab in our DFT code, with a search for lower electronic states, 2 runs (87 to 100 atoms): 167 to 207 s each on 16 vCPUs (AMD EPYC).", "optB88-vdW single point on a slab in our DFT code, with a search for lower electronic states, 2 runs (87 to 100 atoms): 63 to 77 s each on 16 vCPUs (AMD EPYC).", "RPBE single point on a slab in our DFT code, with a search for lower electronic states, 2 runs (87 to 100 atoms): 46 to 49 s each on 16 vCPUs (AMD EPYC, Intel Xeon).", "searches for saddles and their ends with a learned potential, and not DFT (100 atoms): 10 s on one shared H100.", "rev-vdW-DF2 force constants of an adsorbate by finite differences in our DFT code, 3 runs (100 atoms): 308 to 601 s each on 16 vCPUs (AMD EPYC)."]}